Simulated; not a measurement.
{"formula": "Al2CrS4", "space_group": "Imma", "property": "magnetic ground state among collinear orders", "method": {"name": "r²SCAN", "program": "dft", "known_error": "On metals of V to Ni other than oxides and halides in our tests, it told rightly whether a magnet has a net moment or is an antiferromagnet in 82 of 96, made strong magnets' net moments 14% too large on average, and gave moments to 13 of 22 that have no magnetic order. Its competing phases and elements may have used any of our builds. Put on one zero, their energies agreed within 0.13 meV per atom in nine of ten, but about one magnetic run in fifty ended in another state."}, "notes": ["The moments are spins alone, and a site's is that within a sphere whose radius is about 0.4 of its atom's shortest bond.", "Plain r²SCAN's moments in the antiferromagnetic metals that we tested were about right where the measured ones are large, but 1 to 2 μB too high where those are about 2 μB or less. Plain r²SCAN also gives moments, small or large, to many metals that have no magnetic order."], "caution": "Some of these results are doubtful; see the notes after them.", "structure": {"cell": {"a": 6.918, "b": 7.109, "c": 10.378}, "sites": [["Al", "4a", 0, 0, 0], ["Al", "4e", 0, 0.25, 0.6388], ["Cr", "4c", 0.25, 0.25, 0.25], ["S", "8h", 0, 0.0123, 0.2343], ["S", "8i", 0.2394, 0.25, -0.0021]], "relaxed_in": "r²SCAN", "starting_structure": "a calculated one from the Materials Project"}, "values": {"magnetic_order": "antiferromagnetic", "kind_of_order_is_decided_in_this_method": true, "net_moment_μB_per_formula_unit": 0.0, "site_moments_μB": {"Cr": [3.3, -3.3]}, "list_of_orders": [{"order": "the ground state's order (spins opposed in all of the Cr–Cr pairs at 3.48 Å, all at 6.28 Å and none at 7.09 Å)", "energy_meV_per_magnetic_atom": -37}, {"order": "spins opposed in all of the Cr–Cr pairs at 3.48 Å, half at 6.28 Å and all at 7.09 Å", "energy_meV_per_magnetic_atom": -15.5}, {"order": "spins opposed in half of the Cr–Cr pairs at 3.48 Å, half at 6.28 Å and none at 7.09 Å", "energy_meV_per_magnetic_atom": -2.0}, {"order": "spins opposed in half of the Cr–Cr pairs at 3.48 Å, half at 6.28 Å and all at 7.09 Å", "energy_meV_per_magnetic_atom": -0.6}, {"order": "parallel spins", "energy_meV_per_magnetic_atom": 0}]}, "ground_state": {"method": "r²SCAN", "program": "dft", "energy_above_hull_meV_per_atom": 33}, "notes_on_the_results": {"notes": ["By their coarse meshes of k-points, the list's energies can be several meV off.", "Learned potentials relaxed some other structures of this formula and put them higher, and DFT didn't calculate them, so one may still be lower.", "Spins are opposed in all of the Cr–Cr pairs at 3.46 Å. The spins form alternating (101) layers, 2.9 Å apart.", "This is the lowest state found from eight collinear starts. The list's distances and energies, per Cr, are from rougher runs with fewer k-points, on the structure relaxed from parallel spins. With the two compared states relaxed and with the full k-points, this state lies 39 meV per Cr below parallel spins. The list leaves out further states, from +8.1 up.", "The ground state's bands, in r²SCAN, touch or overlap only slightly, and that functional can close a real gap."]}}